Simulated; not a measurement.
{"series": "ZnO with 2n Al on cation sites and n cation vacancies, in a cell of 48 formula units, stress-free", "what_changes": "the number n", "about": "These values are gathered from the members' own records, and the series may have further members that aren't given here. A pair of members is compared in the methods that have both. The methods disagree on it if two put it in opposite orders, each by more than any stated margin, and it's otherwise too close to tell if one is within that margin. Signs are counted likewise. A percentage is null where the mean size is within the margin. Agreement between methods doesn't show that they're right.", "quantities": [{"quantity": "the rock salt phase's energy over the wurtzite phase's, in meV per formula unit", "methods_and_checks": ["DFT, from structures that the learned potential PET-MAD proposed. Each semilocal functional has its own relaxations, and any other method is a single point on those of r²SCAN+rVV10. Rock salt's cations are always quasi-random. The nearest checks against measurements follow, for r²SCAN+rVV10. The dopant's share past which rock salt is lower than wurtzite, against where it first appears in films: 33% off on 4 values (mark 25%). This missed our marks. It's 49% against 35 to 40% in AlScN, 37% against 58% in ZnMgO, and 19% against 30% in AlCrN."], "members": [{"member": "n = 0 (Zn48O48)", "r²SCAN+rVV10": 151.7, "r²SCAN": 205.9, "PBEsol": 224.2, "LDA": 216.7, "HSE06": 263.4, "RPA@r²SCAN": 161.8}, {"member": "n = 1 (Zn45Al2O48)", "r²SCAN+rVV10": 124.8, "r²SCAN": 177.2, "PBEsol": 189.0, "LDA": 178.3, "HSE06": 230.5}, {"member": "n = 2 (Zn42Al4O48)", "r²SCAN+rVV10": 99.8, "r²SCAN": 150.6, "PBEsol": 156.6, "LDA": 142.9, "HSE06": 201.0}, {"member": "n = 3 (Zn39Al6O48)", "r²SCAN+rVV10": 78.4, "r²SCAN": 127.5, "PBEsol": 127.7, "LDA": 111.4, "HSE06": 173.5}], "agreement": {"margin": 2.0, "all methods": {"on_each_member's_sign": {"agree": 4, "disagree": 0}, "on_each_pair's_order": {"agree": 6, "disagree": 0}}, "r²SCAN against r²SCAN+rVV10": {"on_each_member's_sign": {"agree": 4, "disagree": 0}, "on_each_pair's_order": {"agree": 6, "disagree": 0}, "mean_difference": 51.6, "mean_absolute_difference_as_percent_of_the_mean_size": 45.4, "mean_absolute_difference_in_changes_between_members_as_percent_of_their_mean_size": 6.9}, "PBEsol against r²SCAN+rVV10": {"on_each_member's_sign": {"agree": 4, "disagree": 0}, "on_each_pair's_order": {"agree": 6, "disagree": 0}, "mean_difference": 60.7, "mean_absolute_difference_as_percent_of_the_mean_size": 53.4, "mean_absolute_difference_in_changes_between_members_as_percent_of_their_mean_size": 31.4}, "LDA against r²SCAN+rVV10": {"on_each_member's_sign": {"agree": 4, "disagree": 0}, "on_each_pair's_order": {"agree": 6, "disagree": 0}, "mean_difference": 48.7, "mean_absolute_difference_as_percent_of_the_mean_size": 42.8, "mean_absolute_difference_in_changes_between_members_as_percent_of_their_mean_size": 43.4}, "HSE06 against r²SCAN+rVV10": {"on_each_member's_sign": {"agree": 4, "disagree": 0}, "on_each_pair's_order": {"agree": 6, "disagree": 0}, "mean_difference": 103.0, "mean_absolute_difference_as_percent_of_the_mean_size": 91.0, "mean_absolute_difference_in_changes_between_members_as_percent_of_their_mean_size": 22.2}}}, {"quantity": "the wurtzite phase's gap, in eV", "methods_and_checks": ["DFT, from structures that the learned potential PET-MAD proposed. Each semilocal functional has its own relaxations, and any other method is a single point on those of r²SCAN+rVV10. The gap counts a defect's level. The nearest checks against measurements follow. The HSE06 gap, against AlScN, AlBN, AlYN and ZnMgO films: 12% off on 13 values (mark 10%); the changes are 39% off; 7 of 8 go the right way. This missed our marks."], "members": [{"member": "n = 0 (Zn48O48)", "r²SCAN+rVV10": 1.21, "r²SCAN": 1.26, "PBEsol": 0.72, "LDA": 0.81, "HSE06": 2.57, "G₀W₀@r²SCAN": 3.09}, {"member": "n = 1 (Zn45Al2O48)", "r²SCAN+rVV10": 1.02, "r²SCAN": 1.05, "PBEsol": 0.53, "LDA": 0.62, "HSE06": 2.3}, {"member": "n = 2 (Zn42Al4O48)", "r²SCAN+rVV10": 1.21, "r²SCAN": 1.24, "PBEsol": 0.71, "LDA": 0.81, "HSE06": 2.48}, {"member": "n = 3 (Zn39Al6O48)", "r²SCAN+rVV10": 1.35, "r²SCAN": 1.38, "PBEsol": 0.86, "LDA": 0.96, "HSE06": 2.6}], "agreement": {"margin": 0.03, "all methods": {"on_each_member's_sign": {"agree": 4, "disagree": 0}, "on_each_pair's_order": {"agree": 4, "disagree": 0, "too_close_to_tell": 2}}, "r²SCAN against r²SCAN+rVV10": {"on_each_member's_sign": {"agree": 4, "disagree": 0}, "on_each_pair's_order": {"agree": 5, "disagree": 0, "too_close_to_tell": 1}, "mean_difference": 0.035, "mean_absolute_difference_as_percent_of_the_mean_size": 2.9, "mean_absolute_difference_in_changes_between_members_as_percent_of_their_mean_size": 6.1}, "PBEsol against r²SCAN+rVV10": {"on_each_member's_sign": {"agree": 4, "disagree": 0}, "on_each_pair's_order": {"agree": 5, "disagree": 0, "too_close_to_tell": 1}, "mean_difference": -0.493, "mean_absolute_difference_as_percent_of_the_mean_size": 41.1, "mean_absolute_difference_in_changes_between_members_as_percent_of_their_mean_size": 3.0}, "LDA against r²SCAN+rVV10": {"on_each_member's_sign": {"agree": 4, "disagree": 0}, "on_each_pair's_order": {"agree": 5, "disagree": 0, "too_close_to_tell": 1}, "mean_difference": -0.397, "mean_absolute_difference_as_percent_of_the_mean_size": 33.2, "mean_absolute_difference_in_changes_between_members_as_percent_of_their_mean_size": 3.0}, "HSE06 against r²SCAN+rVV10": {"on_each_member's_sign": {"agree": 4, "disagree": 0}, "on_each_pair's_order": {"agree": 4, "disagree": 0, "too_close_to_tell": 2}, "mean_difference": 1.29, "mean_absolute_difference_as_percent_of_the_mean_size": 107.7, "mean_absolute_difference_in_changes_between_members_as_percent_of_their_mean_size": 34.3}}}, {"quantity": "the barrier to uniform reversal by the layered hexagonal structure, in meV per formula unit", "methods_and_checks": ["DFT, from structures that the learned potential PET-MAD proposed. Each semilocal functional has its own relaxations, and any other method is a single point on those of r²SCAN+rVV10. A barrier is its top over the starting state, so it leaves out the larger climb from any lower structure on the way. Barriers have no measured values. The nearest checks against measurements follow, for r²SCAN+rVV10. The steepest slope of a uniform reversal's energy against its polarisation, in stress-free cells, against alloy films' coercive fields: 4.0 times as large on 9 values (mark 50%). This missed our marks. In clamped AlScN it's 6 times. Films switch by nuclei and moving walls. That slope's relative changes, against those of coercive fields: the changes are 39% off; 12 of 14 go the right way. This met our marks."], "members": [{"member": "n = 0 (Zn48O48)", "r²SCAN+rVV10": 107.6, "r²SCAN": 118.8, "PBEsol": 121.7, "LDA": 124.4, "HSE06": 131.2, "RPA@r²SCAN": 106.7}, {"member": "n = 1 (Zn45Al2O48)", "r²SCAN+rVV10": 94.5, "r²SCAN": 105.0, "PBEsol": 105.2, "LDA": 106.1, "HSE06": 115.6}, {"member": "n = 2 (Zn42Al4O48)", "r²SCAN+rVV10": 82.5, "r²SCAN": 93.3, "PBEsol": 91.5, "LDA": 90.5, "HSE06": 103.7}, {"member": "n = 3 (Zn39Al6O48)", "r²SCAN+rVV10": 59.9, "r²SCAN": 70.9, "PBEsol": 68.0, "LDA": 64.6, "HSE06": 80.2}], "agreement": {"margin": 2.0, "all methods": {"on_each_member's_sign": {"agree": 4, "disagree": 0}, "on_each_pair's_order": {"agree": 6, "disagree": 0}}, "r²SCAN against r²SCAN+rVV10": {"on_each_member's_sign": {"agree": 4, "disagree": 0}, "on_each_pair's_order": {"agree": 6, "disagree": 0}, "mean_difference": 10.9, "mean_absolute_difference_as_percent_of_the_mean_size": 12.6, "mean_absolute_difference_in_changes_between_members_as_percent_of_their_mean_size": 1.5}, "PBEsol against r²SCAN+rVV10": {"on_each_member's_sign": {"agree": 4, "disagree": 0}, "on_each_pair's_order": {"agree": 6, "disagree": 0}, "mean_difference": 10.5, "mean_absolute_difference_as_percent_of_the_mean_size": 12.2, "mean_absolute_difference_in_changes_between_members_as_percent_of_their_mean_size": 12.7}, "LDA against r²SCAN+rVV10": {"on_each_member's_sign": {"agree": 4, "disagree": 0}, "on_each_pair's_order": {"agree": 6, "disagree": 0}, "mean_difference": 10.3, "mean_absolute_difference_as_percent_of_the_mean_size": 11.9, "mean_absolute_difference_in_changes_between_members_as_percent_of_their_mean_size": 25.7}, "HSE06 against r²SCAN+rVV10": {"on_each_member's_sign": {"agree": 4, "disagree": 0}, "on_each_pair's_order": {"agree": 6, "disagree": 0}, "mean_difference": 21.5, "mean_absolute_difference_as_percent_of_the_mean_size": 25.0, "mean_absolute_difference_in_changes_between_members_as_percent_of_their_mean_size": 6.4}}}, {"quantity": "the barrier on the lowest free path found, in meV per formula unit", "methods_and_checks": ["DFT, from structures that the learned potential PET-MAD proposed. Each semilocal functional has its own relaxations, and any other method is a single point on those of r²SCAN+rVV10. A barrier is its top over the starting state, so it leaves out the larger climb from any lower structure on the way. On a free path the rows of atoms needn't reverse in step, so its barrier depends on the cell's size. The main method is r²SCAN+rVV10. The other methods have only the saddle that is highest in the main one. Barriers have no measured values. The nearest checks against measurements follow, for r²SCAN+rVV10. The steepest slope of a uniform reversal's energy against its polarisation, in stress-free cells, against alloy films' coercive fields: 4.0 times as large on 9 values (mark 50%). This missed our marks. In clamped AlScN it's 6 times. Films switch by nuclei and moving walls. That slope's relative changes, against those of coercive fields: the changes are 39% off; 12 of 14 go the right way. This met our marks."], "members": [{"member": "n = 0 (Zn48O48)", "r²SCAN+rVV10": 66.9, "r²SCAN": 61.9, "PBEsol": 59.8, "LDA": 67.2, "HSE06": 55.7}, {"member": "n = 1 (Zn45Al2O48)", "r²SCAN+rVV10": 52.6, "r²SCAN": 47.7, "PBEsol": 46.3, "LDA": 52.9, "HSE06": 41.4}, {"member": "n = 2 (Zn42Al4O48)", "r²SCAN+rVV10": 48.0, "r²SCAN": 44.3, "PBEsol": 43.3, "LDA": 49.1, "HSE06": 39.5}, {"member": "n = 3 (Zn39Al6O48)", "r²SCAN+rVV10": 36.6, "r²SCAN": 32.3, "PBEsol": 29.0, "LDA": 34.1, "HSE06": 25.8}], "agreement": {"margin": 2.0, "all methods": {"on_each_member's_sign": {"agree": 4, "disagree": 0}, "on_each_pair's_order": {"agree": 5, "disagree": 0, "too_close_to_tell": 1}}, "r²SCAN against r²SCAN+rVV10": {"on_each_member's_sign": {"agree": 4, "disagree": 0}, "on_each_pair's_order": {"agree": 6, "disagree": 0}, "mean_difference": -4.48, "mean_absolute_difference_as_percent_of_the_mean_size": 8.8, "mean_absolute_difference_in_changes_between_members_as_percent_of_their_mean_size": 4.7}, "PBEsol against r²SCAN+rVV10": {"on_each_member's_sign": {"agree": 4, "disagree": 0}, "on_each_pair's_order": {"agree": 6, "disagree": 0}, "mean_difference": -6.43, "mean_absolute_difference_as_percent_of_the_mean_size": 12.6, "mean_absolute_difference_in_changes_between_members_as_percent_of_their_mean_size": 9.9}, "LDA against r²SCAN+rVV10": {"on_each_member's_sign": {"agree": 4, "disagree": 0}, "on_each_pair's_order": {"agree": 6, "disagree": 0}, "mean_difference": -0.2, "mean_absolute_difference_as_percent_of_the_mean_size": 2.1, "mean_absolute_difference_in_changes_between_members_as_percent_of_their_mean_size": 11.3}, "HSE06 against r²SCAN+rVV10": {"on_each_member's_sign": {"agree": 4, "disagree": 0}, "on_each_pair's_order": {"agree": 5, "disagree": 0, "too_close_to_tell": 1}, "mean_difference": -10.4, "mean_absolute_difference_as_percent_of_the_mean_size": 20.4, "mean_absolute_difference_in_changes_between_members_as_percent_of_their_mean_size": 8.9}}}, {"quantity": "the polarisation that reverses by the layered hexagonal structure, in μC/cm²", "methods_and_checks": ["DFT, from structures that the learned potential PET-MAD proposed. Each semilocal functional has its own relaxations, and any other method is a single point on those of r²SCAN+rVV10. The nearest checks against measurements follow, for r²SCAN+rVV10. The polarisation, against the remanent one of AlScN, AlBN, AlYN, AlGdN, GaScN and ZnMgO films: 7% off on 15 values (mark 10%); the changes are 37% off; 6 of 6 go the right way. This met our marks."], "members": [{"member": "n = 0 (Zn48O48)", "r²SCAN+rVV10": 85.4, "r²SCAN": 84.9, "PBEsol": 85.6, "LDA": 88.3}, {"member": "n = 1 (Zn45Al2O48)", "r²SCAN+rVV10": 85.5, "r²SCAN": 84.9, "PBEsol": 85.6, "LDA": 88.2}, {"member": "n = 2 (Zn42Al4O48)", "r²SCAN+rVV10": 85.1, "r²SCAN": 84.6, "PBEsol": 85.3, "LDA": 87.8}, {"member": "n = 3 (Zn39Al6O48)", "r²SCAN+rVV10": 83.4, "r²SCAN": 82.9, "PBEsol": 83.4, "LDA": 85.8}], "agreement": {"margin": 0.3, "all methods": {"on_each_member's_sign": {"agree": 4, "disagree": 0}, "on_each_pair's_order": {"agree": 3, "disagree": 0, "too_close_to_tell": 3}}, "r²SCAN against r²SCAN+rVV10": {"on_each_member's_sign": {"agree": 4, "disagree": 0}, "on_each_pair's_order": {"agree": 3, "disagree": 0, "too_close_to_tell": 3}, "mean_difference": -0.525, "mean_absolute_difference_as_percent_of_the_mean_size": 0.6, "mean_absolute_difference_in_changes_between_members_as_percent_of_their_mean_size": 4.5}, "PBEsol against r²SCAN+rVV10": {"on_each_member's_sign": {"agree": 4, "disagree": 0}, "on_each_pair's_order": {"agree": 3, "disagree": 0, "too_close_to_tell": 3}, "mean_difference": 0.125, "mean_absolute_difference_as_percent_of_the_mean_size": 0.1, "mean_absolute_difference_in_changes_between_members_as_percent_of_their_mean_size": 10.6}, "LDA against r²SCAN+rVV10": {"on_each_member's_sign": {"agree": 4, "disagree": 0}, "on_each_pair's_order": {"agree": 4, "disagree": 0, "too_close_to_tell": 2}, "mean_difference": 2.67, "mean_absolute_difference_as_percent_of_the_mean_size": 3.2, "mean_absolute_difference_in_changes_between_members_as_percent_of_their_mean_size": 22.7}}}]}